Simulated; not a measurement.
{"formula": "C2H8B2F6LiNO", "space_group": "Cmcm", "property": "Bader charges", "method": {"name": "r²SCAN+rVV10, with Bader's analysis of the density", "program": "our DFT code", "known_error": "In our tests on over 100 crystals, our DFT code's and VASP's mean charges of an element differed by 0.01 e in the median, and by about 0.3 e at most, in perchlorates, where our DFT code's match a calculation with all the electrons."}, "notes": ["Sites are numbered by element in the order of the structure's list, and are given only where an element's atoms differ by 0.05 e or more.", "A Bader charge is not an oxidation state: in a salt it's usually smaller, and in an alloy it also counts how the atoms share the space.", "Our own script averages the atoms' charges, and gives any maximum of the density on a bond between two like atoms of a non-metal or metalloid to those atoms.", "The remaining notes are on the crystal's structure and ground state.", "The gap in r²SCAN+rVV10 is typically 20 to 30% too narrow, by our tests."], "structure": {"cell": {"a": 8.963, "b": 11.374, "c": 7.402}, "sites": [["Li", "4a", 0, 0, 0], ["B", "8g", 0.1478, 0.1831, 0.25], ["C", "8f", 0, 0.3382, 0.087], ["O", "4c", 0, 0.9167, 0.25], ["N", "4c", 0, 0.2607, 0.25], ["H", "8f", 0, 0.2845, 0.5342], ["H", "8g", 0.0859, 0.8648, 0.25], ["H", "16h", 0.0998, 0.3928, 0.0886], ["F", "8g", 0.2286, 0.7571, 0.25], ["F", "16h", 0.1508, 0.1126, 0.0953]], "relaxed_in": "r²SCAN+rVV10", "starting_structure": "a measured one from the Crystallography Open Database"}, "values": {"mean_charges_e": {"Li": 0.92, "B": 2.46, "C": 0.26, "O": -1.26, "N": -1.57, "H": 0.2, "F": -0.86}, "charges_of_unlike_sites_e": {"H1": 0.07, "H2": 0.63, "H3": 0.06}, "mean_basin_volumes_Å3": {"Li": 2.9, "B": 1.1, "C": 9.1, "O": 16.1, "N": 9.1, "H": 5.2, "F": 14.6}}, "ground_state": {"method": "r²SCAN+rVV10", "program": "our DFT code", "energy_above_hull_meV_per_atom": 86, "magnetic_order": "none"}, "notes_on_the_results": {"notes": ["The basins leave out 6% of the cell, where the density is under 0.001 electrons per bohr³."]}, "run_times": {"this_property": ["Our DFT code, r²SCAN+rVV10 single point with Bader charges (42 atoms, 5×5×5 k-mesh): 22 s on 16 vCPUs (AMD EPYC)."]}}